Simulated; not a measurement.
{"formula": "SrRuIrAs2", "space_group": "I-4m2", "property": "electric field gradients and quadrupole couplings", "method": {"name": "r²SCAN", "program": "dft", "known_error": "These runs use's own PAW data, which differ from the ground state's."}, "notes": ["The gradients are for atoms at rest. Vzz is the tensor's principal value of largest size. A coupling is the size of eQVzz/h, for the isotope's tabulated quadrupole moment Q (Stone, IAEA, INDC(NDS)-0833, 2021).", "Spin–orbit coupling is left out, which can move the gradients at and beside Ir. In our tests it moved some heavy elements' by next to nothing, and Bi's in Bi₂Se₃ by over half."], "caution": "Some of these results are doubtful; see the notes after them.", "structure": {"cell": {"a": 4.109, "c": 11.952}, "sites": [["Sr", "2a", 0, 0, 0], ["Ru", "2c", 0, 0.5, 0.25], ["Ir", "2d", 0, 0.5, 0.75], ["As", "4e", 0, 0, 0.3592]], "relaxed_in": "r²SCAN", "starting_structure": "a calculated one from the Open Quantum Materials Database"}, "values": {"sites": {"Sr": {"Vzz_1e21_V_per_m2": -3.6, "asymmetry": 0.0, "isotope": "87Sr", "quadrupole_coupling_size_MHz": 26.5, "highest_NQR_line_MHz": 4.42}, "Ru": {"Vzz_1e21_V_per_m2": 1.15, "asymmetry": 0.0, "isotope": "101Ru", "quadrupole_coupling_size_MHz": 12.8, "highest_NQR_line_MHz": 3.84}, "Ir": {"Vzz_1e21_V_per_m2": 12.9, "asymmetry": 0.0, "Vzz_axis": "along c", "isotope": "191Ir", "quadrupole_coupling_size_MHz": 255, "highest_NQR_line_MHz": 128}, "As": {"Vzz_1e21_V_per_m2": 4.69, "asymmetry": 0.59, "isotope": "75As", "quadrupole_coupling_size_MHz": 35.2, "highest_NQR_line_MHz": 18.6}}}, "ground_state": {"method": "r²SCAN", "program": "dft", "energy_above_hull_meV_per_atom": 0, "magnetic_order": "none"}, "notes_on_the_results": {"notes": ["By Löwdin's projections in the DFT code, Ir's d orbitals hold 8.11 electrons, and dxy + dx²−y² − (dxz + dyz)/2 − dz² is −0.17, with z along the axis of Vzz. These counts move charge from anions to cations, so they compare only between sites with like neighbours, and to about 0.03 electron. A positive imbalance makes Vzz more positive, but uneven p orbitals, which aren't counted, often outweigh it.", "The gradient at Ir is less sure than the known error says.", "At Sr, Ru and As, a coarser mesh of k-points may change the gradient by up to a quarter, or by 0.04 × 10²¹ V/m² where it is small."]}, "run_times": {"this_property": ["r²SCAN single point with electric field gradients (5 atoms, 4,000 k-points): 58 s on 4 vCPUs (Intel Xeon).", "r²SCAN single point with electric field gradients on a coarser k-mesh as a check (5 atoms, 1,944 k-points): 34 s on 4 vCPUs (Intel Xeon).", "r²SCAN single point (5 atoms, 864 k-points): 26 s on 4 vCPUs (AMD EPYC).", "Together these used 7.9 vCPU-minutes."]}}